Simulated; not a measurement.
{"formula": "Zr4AgZn", "space_group": "P4/mmm", "property": "orbital make-up of the electronic states", "method": {"name": "r²SCAN, with Löwdin's projections of the states", "program": "our DFT code", "known_error": "In our tests on 61 crystals, our DFT code and VASP agreed within 0.05 eV on a centre and 1 point on a share nine times in ten, but another choice of orbitals often changes a share by 10 to 60% of itself, and typically moves a centre by 0.1 eV, or by 0.3 for an early metal's d and 0.7 for a metal's p."}, "notes": ["Our DFT code projects the states on free atoms' orbitals, made orthogonal by Löwdin's method, and our own script averages over energy, so counts and shares are approximate.", "A shell's centre is the mean energy of the middle 80% of its filled states, over all its element's atoms, and its marks are the means around their 10% and 90% points. Its count includes its share of the bonds, so a formally empty shell has one too.", "In our tests against measurement (in arXiv:1505.05245 and arXiv:2007.11150), r²SCAN put the d states of Zn and Cd 1.6 to 3.2 eV too high.", "Energies are from the Fermi level, and states are counted down to −12 eV, or −17 for Zr 4d and Zn 3d. A shell may have gaps between its marks, so its centre is a mean and needn't be a level. Weight in a distant band can pull a mark far out, and the centre too.", "Densities of states are of both spins, and are converged to about 5%, except beside narrow peaks and in dips. Those at the Fermi level are averaged over about 0.1 eV, so beside a steep edge they take in its tail.", "The rest of the states lies in shells that aren't named, such as most elements' outer s, or in no orbital, as between the atoms. Most metals' empty p shells aren't projected on, so their neighbours' counts and shares take in part of that weight."], "values": {"filled_shells": {"Zr 4d": {"electrons_per_atom": 3.2, "centre_eV": -1.58, "lower_mark_eV": -3.9, "upper_mark_eV": -0.5}, "Ag 4d": {"electrons_per_atom": 9.7, "centre_eV": -5.44, "lower_mark_eV": -5.9, "upper_mark_eV": -4.7}, "Zn 3d": {"electrons_per_atom": 9.9, "centre_eV": -7.38, "lower_mark_eV": -7.5, "upper_mark_eV": -7.2}}, "states_at_the_fermi_level_per_eV_per_atom": 0.81, "mean_states_per_eV_per_atom_in_ranges_from_the_fermi_level": {"−1.5 to 0 eV": 0.92, "−0.3 to 0 eV": 0.6, "0 to 0.3 eV": 0.82, "0 to 1.5 eV": 1.12}, "shares_at_the_fermi_level_percent": {"Zr 4d": 71, "Ag 4d": 1, "the rest": 28}, "states_at_the_fermi_level_per_eV_per_atom_of_its_element": {"Zr 4d": 0.86, "Ag 4d": 0.044, "Zn 3d": 0.016}}, "structure": {"cell": {"a": 3.276, "c": 11.637}, "sites": [["Zr", "2g", 0, 0, 0.3491], ["Zr", "2h", 0.5, 0.5, 0.1679], ["Ag", "1a", 0, 0, 0], ["Zn", "1d", 0.5, 0.5, 0.5]], "relaxed_in": "r²SCAN", "starting_structure": "a calculated one from the Alexandria database"}, "ground_state": {"method": "r²SCAN", "program": "our DFT code", "energy_above_hull_meV_per_atom": 5, "magnetic_order": "none"}, "notes_on_the_results": {"notes": ["Within 1.5 eV of the Fermi level the density of states, per eV and atom and averaged over about 0.1 eV, is highest (2.06) at +1.40 eV. Within 1.5 eV of the Fermi level it is lowest (0.48) at −0.35 eV."]}, "run_times": {"this_property": ["Our DFT code, r²SCAN single point with density of states (6 atoms, 363 k-points, 2,400-point k-mesh for the density of states): 36 s on 4 vCPUs (AMD EPYC)."]}}